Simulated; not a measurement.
{"title": "Selective deposition: a molecule's loss from a full layer of SiMe₃(NMe₂) [(dimethylamino)trimethylsilane] on methylated amorphous SiO₂ (a model of SiOCH), with 2.8 Si–CH₃ and 1.4 OH per nm², by heat", "notation": "A star marks what is bound to the surface. Where an atom or a bond is called the face's, it may be the layer's.", "scope": "Only a few sorts of loss were searched, and “the by-product” is whatever leaves the layer. The molecule's going back as it came isn't among them. A step that takes a proton of the face's was tried only for a molecule with one nearby. No other isomer of what leaves was searched.", "series": [{"series": "Selective deposition: a molecule's loss from a layer of SiMe₃(NMe₂) [(dimethylamino)trimethylsilane] on each surface, by heat", "what_changes": "the surface"}, {"series": "Selective deposition: a molecule's loss from a layer of each inhibitor on methylated amorphous SiO₂ (a model of SiOCH), with 2.8 Si–CH₃ and 1.4 OH per nm², by heat", "what_changes": "the inhibitor"}], "method": {"slab": "The slab was cut from a glass that the learned potential PET-MAD-S 1.6 quenched from the melt, and that r²SCAN+rVV10 relaxed to zero stress. Its lower part is held, and the cut bonds there are capped with H or OH. That potential chose which silanols to condense, and CH₃ then took the place of four of the six OH that were left. One OH lies in the open, and the other is sheltered, on a Si that also bears a CH₃. r²SCAN+rVV10 relaxed that, and found none of a learned potential's annealed forms lower. It carries a layer of SiC₃H₉ from SiMe₃(NMe₂), held by Si–O bonds, in place of some of the face's H (SiMe₃(NMe₂) + H* → SiC₃H₉* + C₂H₇N), with 1 in the cell, or 0.7 per nm². Learned potentials proposed that packing, and it's full by our own criterion. For each sort of loss up to three molecules were tried, from the half that the potential finds better held (or the nearest pairs, for a disulfide), and the easiest is given. A weaker one may go sooner, and the last ones later. For this record DFT relaxed all but the 34 held atoms of the slab's 121 (Si₃₀C₇H₂₈O₅₆), in a periodic cell of 12.05 by 12.04 Å at 91° (1.45 nm²) that is 30 Å high.", "dft": "Plane-wave PAW DFT, with a cutoff of 540 eV (around which the plane waves fade out), the Γ point alone, Gaussian smearing of 0.01 eV and a dipole correction. Each gas is one molecule in a box, at the same cutoff. Structures were converged on r²SCAN+rVV10's own forces, to 0.03 eV/Å unless a doubt says otherwise, by our optimiser, in which a learned potential only chooses the next point. Each energy is then a single point with a search for lower electronic states, magnetic ones included. The values in HSE06-D3(BJ), optB88-vdW, rev-vdW-DF2 and ωB97M-V are such single points on r²SCAN+rVV10's structures, and not those methods' own minima or saddles.", "search_for_reactions": "The sorts of reaction were chosen by rule, from the molecule's groups and the face's sites. Each was searched with the potential PET-MAD (PET-MAD-S 1.6, learned from r²SCAN without spin), with D3(BJ) added, from many conformers at a few sites of each kind, by climbing from half-made bonds and by driving them. DFT followed the likeliest paths of the likeliest sorts, going by their tops and by how firmly their products are held. A product is its own path's, and a lower one may lie at another site. No barrier was searched for between the layer and a path's own start. A lower path, or another reaction altogether, may exist.", "warnings": "The optimiser's points go through the program's interface for dynamics, which can warn of a trajectory's energy whenever the search jumps to an unrelated structure. A real change of electronic state at a given structure shows against its single point, and is then listed as a doubt.", "states": "All of these are r²SCAN+rVV10's, unless a key names another method. An atom's number is its place in the cell, and a bonded neighbour is any atom within about 1.3 times the sum of the covalent radii, which at a saddle can be a mere contact. Energies count from the surface before the step, with any arriving gas far away. An imaginary wavenumber is from DFT's curvature along a direction that the optimiser's model gave, so its size is a lower limit. A slab's gap and edges are those of the whole thin slab at its k-points, surface states and underside included, so they aren't the material's own. Where a molecule has no bound empty level, its LUMO is a state of its box. The dipole is the whole cell's, and is positive where its positive end is on top. Positions are those of the molecule and the atoms that hold it, with the vacuum along +z."}, "known_errors": ["This method's transition states missed our check against measurements: r²SCAN+rVV10 put 18 of 19, mostly of small molecules on silicon and metals, lower against the gas than experiments do, and was off by 0.38 eV on average (76% of their mean size, or 3.7 decades in a rate at 250 °C), and rev-vdW-DF2 by 0.30 eV (59%). A second check judged r²SCAN+rVV10's mean errors by pass marks that we fixed beforehand. Its measurements are mostly of small molecules, and its desorptions mostly of weakly bound ones, near 200 K. The 55 free-energy barriers to desorption from metals were 22% off, mostly too high, which passes, but is no better than guessing one value for all (rev-vdW-DF2 was 30% off, mostly too low, and misses). Without Au and Ag r²SCAN+rVV10's error is 32%, which would miss. The 31 on bare oxides and graphite were 18% off, which passes (rev-vdW-DF2 was 29% off, and misses). The 20 prefactors of desorption were 1.5 decades off, mostly too high, which only just passes, but is no better than guessing one value for all. The 16 free-energy barriers to a first reaction on metals were 26% off, mostly too low, which misses (rev-vdW-DF2 was 26% off, mostly too low, and misses). The 14 free-energy barriers to a layer's decomposition on metals were 51% off, mostly too high, which misses, and is no better than guessing one value for all (rev-vdW-DF2 was 50% off, and misses). The worst was four times too high, in a perfect layer that left its fragments no free site, and 3 more layers gave no value. The 10 chances that a precursor reacts at a collision were 4.2 decades off, too high in 8, which misses, and is no better than guessing one value for all (rev-vdW-DF2 was 4.0 decades off, too high in 8, and misses). About half of those references are our estimates from the dose that saturates a face, whereas the calculation is for its best site. The 12 chances that H₂ or CH₄ reacts at a collision with a metal were 1.6 decades off, too high in 12, which passes (rev-vdW-DF2 was 1.0 decades off, too high in 10, and passes). The 43 full layers' densities were 27% off, which misses. On metals the outcome was right for 42 of 43 molecules that react on heating, and 18 of 27 that leave whole, which misses. Another 5 of its slowest cases hadn't ended. No rate was checked for a precursor of Mo, Ru or Hf, on a native oxide, or for any precursor on a layer.", "Outside the rates, energies are electronic ones, extrapolated to no smearing, with no zero-point, thermal or entropy terms and no spin–orbit coupling. They hold for this slab and coverage, and the slab's size wasn't varied for this case.", "The layer is one small, perfect patch, and its neighbours' rearranging adds noise to every energy. A molecule beside a gap, a step or an earlier loss may go much sooner. One that has made further bonds to the face or to its neighbours, which this layer leaves out, may go much later.", "These are calculated steps on ideal slabs, and no forecast of whether or where a film grows, even where the methods agree. A rule that we built on such steps called 22 of 50 published cases of selective deposition rightly (44%), where always saying “no selectivity” gets 25.", "The SiOCH slab may not be in its lowest form. "], "doubts": ["This is one patch of 1.5 nm² of one glass, whose sites differ from each other and from other patches'. It has strained small rings, and hollows about 5 Å deep. Its methyls are all on top, where a real low-k film also has them inside, and often pores."], "reactions": [{"sort": "leaving with a proton of the face's", "equation": "C₃H₉OSi* + H* → C₃H₁₀OSi", "reacting_bonds": {"where_the_path's_search_began": "with the proton of an OH bonded to one Si, for the first molecule that was tried", "bonds_to_form": ["H108–O106", "O107–Si71"], "bonds_to_break": ["O107–H108", "O106–Si71"]}, "outcome": "One saddle was found on the path. After that the atoms had to be dragged into the product's bonding, and fell out of it when they were let go, so the path's end is no minimum. The path's end lies 3.07 eV above the saddle.", "doubts": ["Some of these results are doubtful; see the notes after them."], "notes": ["Where two minima follow each other on the path, the saddle between them wasn't located. They can differ in conformation or in bonding."], "states": [{"state": "the path's start", "is": "a minimum", "energy_eV": 0.17, "lengths_Å": {"H108–O106": 3.39, "O107–Si71": 3.66, "O107–H108": 0.96, "O106–Si71": 1.6}}, {"state": "intermediate 1", "is": "a minimum", "energy_eV": 0.17, "lengths_Å": {"H108–O106": 3.35, "O107–Si71": 3.65, "O107–H108": 0.96, "O106–Si71": 1.6}}, {"state": "the saddle", "is": "a saddle", "energy_eV": 2.6, "lengths_Å": {"H108–O106": 1.01, "O107–Si71": 3.19, "O107–H108": 2.06, "O106–Si71": 1.75}, "angles_deg": {"O107–H108–O106": 148, "Si71–O106–H108": 102, "H108–O107–Si71": 43, "O106–Si71–O107": 67}, "imaginary_wavenumber_per_cm": 60, "bonded_neighbours_Å": {"Si71": "O78 1.58, O65 1.58, O66 1.62, O106 1.75", "O106": "H108 1.01, Si71 1.75, Si109 1.76", "O107": "Si72 1.59", "H108": "O106 1.01"}, "bader_charges_e": {"Si71": 3.35, "O106": -1.56, "O107": -1.6, "H108": 0.68}, "gap_eV": {"r²SCAN+rVV10": 4.69, "HSE06-D3(BJ)": 5.49}, "dipole_e_Å": 0.57}, {"state": "intermediate 2", "is": "a minimum", "energy_eV": 2.3, "lengths_Å": {"H108–O106": 0.97, "O107–Si71": 3.37, "O107–H108": 3.1, "O106–Si71": 1.77}, "other_bonds_since_the_reactants": "Si74–O107 formed"}, {"state": "the path's end", "is": "no minimum, but the point to which the atoms were dragged", "energy_eV": 5.67, "lengths_Å": {"H108–O106": 0.96, "O107–Si71": 2.24, "O107–H108": 3.38, "O106–Si71": 3.04}, "bonded_neighbours_Å": {"Si71": "O78 1.57, O65 1.59, O66 1.66, O107 2.24", "O106": "H108 0.96, Si109 1.68", "O107": "Si72 1.70, Si74 1.94, Si71 2.24", "H108": "O106 0.96"}, "bader_charges_e": {"Si71": 3.23, "O106": -1.44, "O107": -1.63, "H108": 0.59}, "gap_eV": {"r²SCAN+rVV10": 5.12, "HSE06-D3(BJ)": 6.12}, "dipole_e_Å": 0.02, "other_bonds_since_the_reactants": "Si74–O107 formed"}, {"state": "the leaving gas", "is": "a molecule of SiC₃H₁₀O", "lengths_Å": {"H108–O106": 0.96}, "bonded_neighbours_Å": {"O106": "H108 0.96, Si109 1.66", "H108": "O106 0.96"}, "bader_charges_e": {"O106": -1.43, "H108": 0.58}, "homo_lumo_gap_eV": {"r²SCAN+rVV10": 6.59, "HSE06-D3(BJ)": 6.97}}], "notes_on_the_results": {"doubts": ["At the saddle none of the step's own bonds is clearly forming or breaking: each is either well beyond a bond's length or little changed by the unstable mode, in which O107 moves most. So it's either a very loose saddle or that of another motion on the way, such as a group's turning. Values that rest on it are this path's, and a better path may lie lower.", "The surface after the step isn't the equation's product, since O107–Si71 parted again as it relaxed."]}}], "rates": {"about": "Rates are by transition-state theory, from each named method's energies on r²SCAN+rVV10's structures, with a value for each temperature. The spread is the range of the methods' logarithms. rev-vdW-DF2 and optB88-vdW are close kin, so their agreement shows little. Gases are ideal, with their translation, rigid rotation, symmetry number and spin. Every site is taken to cover 0.2 nm², to match the calculated one, to ignore its neighbours and to trap each molecule that strikes it while it's empty. Desorption follows from that by detailed balance. “At once” marks a constant over kT/h, about 10¹³ s⁻¹, where this theory fails and no spread is given. A reaction's rate is how fast an unreacted site is converted for good, if that were its only reaction. A layer's group that leaves as a molecule counts as lost only once it's in the gas. Tunnelling, other conformers and a weakly bound molecule's free gliding are left out, so the spread isn't the whole error. These are single steps on an ideal face, and not rates of growth.", "celsius": [150, 250, 350, 450], "reactions": [{"equation": "C₃H₉OSi* + H* → C₃H₁₀OSi", "note": "No path was found, so it has no rate."}]}, "run_times": ["r²SCAN+rVV10 relaxation, with the learned potential PET-MAD choosing the steps, 2 runs (106 to 121 atoms): 67 to 96 s each on 16 vCPUs (AMD EPYC, Intel Xeon).", "r²SCAN+rVV10 single point, with a search for lower electronic states, 7 runs (106 to 121 atoms): 58 to 105 s each on 16 vCPUs (AMD EPYC, Intel Xeon).", "search for the step's paths with the learned potential PET-MAD and D3(BJ) (121 atoms): 3,102 s on 32 vCPUs (Intel Xeon).", "r²SCAN+rVV10 search for saddles and their ends in the DFT code, with the learned potential PET-MAD choosing the steps (121 atoms): 5,011 s on 16 vCPUs (Intel Xeon).", "r²SCAN+rVV10 relaxation of a molecule in the DFT code, with the learned potential PET-MAD choosing the steps (15 atoms): 40 s on 8 vCPUs (AMD EPYC).", "r²SCAN+rVV10 single point of a molecule in the DFT code, with a search for lower electronic states (15 atoms): 36 s on 8 vCPUs (AMD EPYC).", "rev-vdW-DF2 single point, with a search for lower electronic states, 2 runs (121 atoms): 57 to 67 s each on 16 vCPUs (AMD EPYC).", "optB88-vdW single point, with a search for lower electronic states, 2 runs (121 atoms): 47 to 60 s each on 16 vCPUs (AMD EPYC).", "HSE06-D3(BJ) single point, with a search for lower electronic states, 2 runs (121 atoms): 15 to 16 s each on one H200.", "ωB97M-V single point, with a search for lower electronic states, 2 runs (121 atoms): 31 to 38 s each on one H200.", "search for the lowest product with the learned potential PET-MAD and D3(BJ) (121 atoms): 360 s on 32 vCPUs (AMD EPYC).", "rev-vdW-DF2 single point of a molecule in the DFT code, with a search for lower electronic states (15 atoms): 31 s on 8 vCPUs (AMD EPYC).", "optB88-vdW single point of a molecule in the DFT code, with a search for lower electronic states (15 atoms): 24 s on 8 vCPUs (AMD EPYC).", "HSE06-D3(BJ) single point of a molecule in the DFT code, with a search for lower electronic states (15 atoms): 33 s on 8 vCPUs (AMD EPYC).", "ωB97M-V single point of a molecule in the DFT code, with a search for lower electronic states (15 atoms): 98 s on 8 vCPUs (AMD EPYC).", "rev-vdW-DF2 single points on 2 structures in the DFT code, with a search for lower electronic states (121 atoms): 92 s on 16 vCPUs (AMD EPYC).", "optB88-vdW single points on 2 structures in the DFT code, with a search for lower electronic states (121 atoms): 90 s on 16 vCPUs (AMD EPYC).", "HSE06-D3(BJ) single points on 2 structures in the DFT code, with a search for lower electronic states (121 atoms): 26 s on one H200.", "ωB97M-V single points on 2 structures in the DFT code, with a search for lower electronic states (121 atoms): 60 s on one H200."]}